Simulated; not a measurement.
{"formula": "K2Ce2SnSe6", "space_group": "C2/m", "property": "spin–orbit splittings at the band edges", "method": {"name": "r²SCAN with spin–orbit coupling", "program": "dft", "known_error": "In our tests on 11 semiconductors with no atom heavier than tellurium, r²SCAN's split-off energies were typically 5% under the measured ones (in Carrier and Wei, arXiv:cond-mat/0403409), while its gaps are usually too narrow, and its spin splittings have had only one test against measurement (Sakano et al., arXiv:1205.3005)."}, "notes": ["The bands, and so the gap, were made self-consistent with spin–orbit coupling, with no atom moved.", "The crystal has an inversion, which with time reversal keeps every level twofold, so no band's spins are split.", "Coordinates of k are in the reciprocal axes of the conventional cell.", "The remaining notes are on the crystal's structure and ground state.", "r²SCAN leaves the 4f electron of trivalent Ce at the Fermi level, which can make an insulator a metal. A partly filled 4f shell has several states in r²SCAN, and a calculation can end in one that is up to 0.1 eV per atom above the lowest."], "caution": "The crystal's structure or ground state is in some doubt; see the notes after the results.", "values": {"r²SCAN_gap_without_the_coupling_eV": 0.47, "r²SCAN_gap_with_the_coupling_eV": 0.41, "valence_top_at": "zone-boundary point k = (0, 0, 0.5)", "conduction_bottom_at": "zone-boundary point k = (0, 0, 0.5)", "valence_spin_splitting_meV": 0, "valence_spin_splitting_coefficient_α_eV_Å": 0, "conduction_spin_splitting_meV": 0, "conduction_spin_splitting_coefficient_α_eV_Å": 0}, "structure": {"cell": {"a": 7.361, "b": 12.771, "c": 7.887, "beta": 107.21}, "sites": [["K", "4g", 0, 0.1613, 0], ["Ce", "4h", 0, 0.3341, 0.5], ["Sn", "2c", 0, 0, 0.5], ["Se", "4i", 0.2788, 0, 0.2948], ["Se", "8j", 0.2365, 0.173, 0.7037]], "relaxed_in": "r²SCAN+rVV10", "starting_structure": "a calculated one from the Alexandria database"}, "ground_state": {"method": "r²SCAN+rVV10", "program": "dft", "energy_above_hull_meV_per_atom": 75, "magnetic_order": "none"}, "notes_on_the_results": {"notes": ["Without the coupling, neither edge is a threefold level that lies clear of the other bands, so no split-off energy is given.", "The remaining notes are on the crystal's structure and ground state.", "In r²SCAN+rVV10, a gap as narrow as this crystal's is often half the real one, or less.", "Its Ce comes out tetravalent, with no moment, which is doubtful in a compound without N, O, F or Cl: in our tests Ce was trivalent in all 30 such compounds that had a gap and a measured structure, though most of their formulas ask for that. So the real crystal, if it exists, may have moments on Ce, and then a narrower gap or none, whatever the method's usual error."]}, "run_times": {"this_property": ["r²SCAN single point, 2 runs (11 atoms): 24 s (3×3×3 k-mesh) and 49 s (108 k-points) on 4 vCPUs (Intel Xeon).", "r²SCAN single point with band energies (11 atoms, 80 k-points, bands at 110 k-points): 10 s on 16 vCPUs (AMD EPYC).", "r²SCAN single point with band energies (11 atoms, 80 k-points, bands at 6 k-points): 28 s on 4 vCPUs (Intel Xeon).", "r²SCAN+SOC single point with band energies (11 atoms, 45 k-points, with a search for the band edges over many further k-points): 24 s on 16 vCPUs (AMD EPYC).", "Together these used 16 vCPU-minutes."]}}